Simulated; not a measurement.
{"formula": "La2Zn2In", "space_group": "P4/mbm", "property": "magnetic moments under pressure", "method": {"name": "r²SCAN, from cells of slightly less and more volume with the shape and atoms relaxed, at 0 K", "program": "dft", "known_error": "In our tests of r²SCAN on three strongly magnetic metals, the net moment's fall with pressure was within 12% of the measured one in two of them, but three times too small in YFe₂, and in 29 crystals whose d ln m/d ln V was 1 or more, another meta-GGA found no magnetic order in half, and typically differed by a factor of two in the rest."}, "caution": "Some of these results are doubtful; see the notes after them.", "values": {"log_moment_slope_with_log_volume": null, "hydrostatic_bulk_modulus_GPa": 51.6}, "structure": {"cell": {"a": 7.32, "c": 4.785}, "sites": [["La", "4g", 0.1754, 0.6754, 0], ["Zn", "4h", 0.3766, 0.8766, 0.5], ["In", "2b", 0, 0, 0.5]], "relaxed_in": "r²SCAN", "starting_structure": "a calculated one from the Alexandria database"}, "ground_state": {"method": "r²SCAN", "program": "dft", "energy_above_hull_meV_per_atom": 28, "magnetic_order": "ferromagnetic", "kind_of_order_is_decided_in_this_method": false}, "notes_on_the_results": {"notes": ["With 2% less and more volume (steps of 0.02 in ln V), and the shape and atoms relaxed, in the same magnetic order, the pressure changes by +1.07 and −0.99 GPa, which is a bulk modulus of 51.6 GPa. Each 1% of volume changes a by 0.42% and c by 0.17%.", "The integral of the spin density's size, which is 0.07 μB per atom, changes by −44.11% when squeezed and by +22.48% when stretched. Those make no single slope, as where the spin state changes. The squeezed side alone gives a d ln m/d ln V of 22.05 and the stretched side 11.24, and neither counts as a result.", "The remaining notes are on the crystal's structure and ground state.", "Another structure of this formula, one from Alexandria in space group Cmmm, lies 6 meV per atom below the crystal.", "The magnetic order is undecided, since the lowest states are too close to rank with confidence. DFT often gives a metal weak moments that the real one lacks, so this one's may not be real."]}, "run_times": {"this_property": ["r²SCAN relaxation in a fixed cell, 5 runs (10 atoms, 350 k-points, spin-polarised): from 35 s (1 step) to 60 s (4 steps) on 16 vCPUs (Intel Xeon), summing to 3.6 min."]}}